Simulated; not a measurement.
{"formula": "GeAsSe", "space_group": "C2/m", "property": "large polarons", "method": {"name": "r²SCAN+rVV10, by Fröhlich's model and Feynman's solution of it, from the band masses, the Born charges and the vibrations at Γ, with the response to a field in r²SCAN", "program": "dft", "known_error": "In our tests on six simple semiconductors and halides, the electrons' coupling lay within 20% of the value that follows from measurements in five (listed by Devreese, arXiv:cond-mat/0004497) and was half of it in CuCl (whose measured phonon we took from memory), and holes, edges of d or f bands and compounds of Pb, Bi or Po weren't tested."}, "notes": ["Spin–orbit coupling is left out. Where an edge is made of the levels of As or Se, other than s levels, it can change that carrier's mass severalfold, and the other values change with the mass.", "Masses are in electron masses, at the polar phonons' energy from each band edge, and α is the Fröhlich coupling. The model leaves out short-range forces, which can trap a carrier whatever its α.", "Here k is in the reciprocal vectors of the cell that is given."], "caution": "Some of these results are doubtful; see the notes after them.", "values": {"electron_frohlich_coupling": null, "electron_polaron_binding_meV": null, "electron_polaron_mass_m_e": null, "hole_frohlich_coupling": 0.198, "hole_polaron_binding_meV": 6.0, "hole_polaron_mass_m_e": 0.45, "mean_longitudinal_polar_phonon_meV": 29}, "structure": {"cell": {"a": 11.511, "b": 3.84, "c": 6.773, "beta": 93.78}, "sites": [["Ge", "4i", 0.0514, 0, 0.2916], ["As", "4i", 0.4003, 0, 0.9192], ["Se", "4i", 0.1454, 0, 0.6151]], "relaxed_in": "r²SCAN+rVV10", "starting_structure": "a calculated one from the Alexandria database"}, "ground_state": {"method": "r²SCAN+rVV10", "program": "dft", "energy_above_hull_meV_per_atom": 59, "magnetic_order": "none"}, "notes_on_the_results": {"notes": ["ε∞ is 10.56 and ε₀ is 12.1, and 1/ε∞ − 1/ε₀, as a mean over directions, is 0.0118. The longitudinal polar modes that screen most lie between 23 and 37 meV.", "Electrons, at a point near k = (0.57, 0.48, 0.47): the conductivity mass is 0.60, and α uses ⟨√m⟩² = 0.70. Summed over the polar modes, α is 0.22, and with a mean phonon of 29 meV the length √(ħ/2mω) is 13.6 Å. The polaron is bound by 6.3 meV, and its mass is 0.63. With the band's anisotropy, the coupling is taken to add to the polaron's mass as α = 0.26 would in a round band. By direction and band, the masses run from about 0.37 to 2.6 or more, so one mass stands for them only roughly. None of these numbers for the electrons counts as a value, since in r²SCAN+rVV10 another valley at a point near k = (0.55, 0, 0.21), or a flat stretch of the band, lies within 0.05 eV of their edge, and the model leaves that out.", "Holes, at a point near k = (0.83, 0, 0.39): the conductivity mass is 0.43, and α uses ⟨√m⟩² = 0.61. Summed over the polar modes, α is 0.20, and with a mean phonon of 30 meV the length √(ħ/2mω) is 14.3 Å. The polaron is bound by 6.0 meV, and its mass is 0.45. With the band's anisotropy, the coupling is taken to add to the polaron's mass as α = 0.29 would in a round band. By direction and band, the masses run from about 0.17 to 1.8 or more, so one mass stands for them only roughly.", "With so narrow a calculated gap, ε∞ and a light band's mass can be far off, and the polarons' values with them.", "The remaining notes are on the crystal's structure and ground state.", "The crystal lies 59 meV per atom above another structure of this formula, a measured one (COD 1524563) in space group Pnna.", "At its size, the gap in r²SCAN+rVV10 is typically 20 to 40% too narrow, by our tests, and can be under half the real one."]}, "run_times": {"this_property": ["r²SCAN+rVV10 finite-difference Γ-point phonons with their ground state (6 atoms, 288 k-points): 60 s on 16 vCPUs (AMD EPYC).", "r²SCAN DFPT permittivity and Born charges with their ground state (6 atoms, 288 k-points, further k-points of its own for the field's response): 52 s on 16 vCPUs (AMD EPYC).", "r²SCAN+rVV10 single point with band energies, 2 runs (6 atoms, 162 k-points): 8 s (bands at 197 k-points) and 10 s (bands at 393 k-points) on 16 vCPUs (AMD EPYC).", "r²SCAN+rVV10 single point with band energies, 4 runs (6 atoms, 162 k-points): from 13 s to 13 s (both of those: bands at 1 k-point) on 4 vCPUs (AMD EPYC), summing to 52 s.", "Together these used 38 vCPU-minutes."]}}